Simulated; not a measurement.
{"formula": "CsAg2MnCl6", "space_group": "P-1", "property": "altermagnetism and spin splitting", "method": {"name": "r²SCAN+U+rVV10 (U = 1.7 eV on Mn)", "program": "dft", "known_error": "Its classing of a given order agreed with a second analysis for all 137 antiferromagnets in our tests, so it is as sure as the calculated order and structure."}, "notes": ["The remaining notes are on the crystal's structure and ground state.", "r²SCAN+U+rVV10 can choose the wrong magnetic order, or give one to a crystal that really has none."], "caution": "The crystal's structure or ground state is in some doubt; see the notes after the results.", "structure": {"cell": {"a": 6.514, "b": 6.456, "c": 8.947, "alpha": 87.29, "beta": 66.58, "gamma": 62.94}, "sites": [["Cs", "1a", 0, 0, 0], ["Ag", "2i", 0.3353, 0.8211, 0.4974], ["Mn", "1g", 0, 0.5, 0.5], ["Cl", "2i", 0.1711, 0.5683, 0.6901], ["Cl", "2i", 0.1526, 0.7487, 0.3134], ["Cl", "2i", 0.4351, 0.132, 0.3363]], "relaxed_in": "r²SCAN+U+rVV10 (U = 1.7 eV on Mn)", "starting_structure": "a calculated one from the Alexandria database"}, "values": {"is_altermagnet": false, "largest_spin_moment_within_a_sphere_μB": 4.47}, "ground_state": {"method": "r²SCAN+U+rVV10", "program": "dft", "energy_above_hull_meV_per_atom": 71, "magnetic_order": "antiferromagnetic"}, "notes_on_the_results": {"notes": ["In the calculated order, spins are opposed in all of the Mn–Mn pairs at 6.46 Å and in all at 6.51 Å. The real crystal's pattern can be another.", "It isn't an altermagnet, since a translation takes one spin's atoms to the other's, which makes the two spins' bands the same at every k-point. None of the orders that were searched is one.", "The remaining notes are on the crystal's structure and ground state.", "The crystal's relaxation moved far from the starting structure.", "The crystal comes out as a metal with its U, which suits insulators: a U favours moments, and an order of charges or orbitals that would open a gap can be missed."]}}